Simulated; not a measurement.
{"formula": "La3Si2", "space_group": "P4/mbm", "property": "relaxed structure and ground state", "method": {"name": "BEEF-vdW", "program": "VASP 6.6.1", "in_general": "The crystal is relaxed with density functional theory in VASP, a plane-wave PAW code, using BEEF-vdW, a nonlocal van der Waals functional that was trained on molecules, solids and surfaces, with spin. DFT starts from a learned potential's guess (PET-MAD or PET-OMat) where that lies near the starting structure, and from the starting structure too where the guess goes far. A few collinear magnetic orders are tried wherever a moment survives, and the relaxation keeps the starting symmetry unless such an order lowers it. All this is at 0 K, for perfectly ordered crystals, without zero-point energy, spin–orbit coupling or a Hubbard U. VASP gives the energies, forces and stresses, and our own optimiser moves the atoms and the cell, with the stress corrected for the finite cutoff."}, "structure": {"cell": {"a": 7.93, "c": 4.451}, "sites": [["La", "2a", 0, 0, 0], ["La", "4h", 0.1764, 0.6764, 0.5], ["Si", "4g", 0.391, 0.891, 0]], "relaxed_in": "BEEF-vdW", "starting_structure": "a calculated one from the Materials Project", "before_relaxation": {"space_group": "P4/mbm", "cell": {"a": 7.956, "c": 4.459}, "sites": [["La", "2a", 0, 0, 0], ["La", "4h", 0.1759, 0.6759, 0.5], ["Si", "4g", 0.391, 0.891, 0]]}}, "values": {"volume_Å3_per_atom": 27.99, "density_g_per_cm3": 5.61, "formation_energy_eV_per_atom": -0.623, "band_gap_eV": 0.0, "magnetic_order": "none"}, "notes_on_the_results": {"notes": ["Relaxed La₃Si₂: space group P4/mbm, 10 atoms in the primitive cell, 27.99 Å³ per atom, 5.61 g/cm³", "Neighbours: La1 has 4 Si at 3.22 Å and 8 La at 3.67 Å. La2 has 6 Si (4 at 3.22 and 2 at 3.28 Å) and 5 La (4 at 3.67 and 1 at 3.96 Å). Si has 1 Si at 2.44 Å and 8 La (6 at 3.22 and 2 at 3.28 Å).", "Formation energy: −0.623 eV per atom, from double hcp La (space group P6_3/mmc) and Si (space group Fd-3m).", "Magnetism: no moments. No lower state came from starting with parallel or opposed spins.", "Band gap (BEEF-vdW): none, so it is a metal. The density of states at the Fermi level, averaged over about 0.1 eV, is 1.25 per eV per atom."]}, "run_times": {"this_calculation": ["VASP, BEEF-vdW single point, 8 runs (10 atoms): from 44 s (108 k-points, light settings) to 2.5 min (80 k-points, spin-polarised, light settings) on 16 vCPUs, summing to 13 min.", "VASP, BEEF-vdW single point, 3 runs (20 atoms, 54 k-points, spin-polarised, light settings): 5.7 to 6.4 min each on 32 vCPUs (AMD EPYC), summing to 18 min.", "The learned potential PET-OMat, finite-difference Hessian to precondition DFT's relaxation (10 atoms): 10 s on 4 vCPUs (AMD EPYC).", "VASP, BEEF-vdW relaxation (10 atoms, 72 k-points, 4 steps): 4.5 min on 16 vCPUs (Intel Xeon).", "VASP, BEEF-vdW single point with band energies (10 atoms, 160 k-points, bands at 54 k-points): 3.6 min on 16 vCPUs (Intel Xeon).", "Together these used 15 vCPU-hours."]}}